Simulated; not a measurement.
{"formula": "YCuSnSe3", "space_group": "P2_1/m", "property": "band gap", "method": {"name": "HSE06, without phonons or spin–orbit coupling, but for the values that name the coupling", "program": "dft", "known_error": "In our tests on 80 compounds of Cu or Ag, HSE06 missed the measured gap by 0.35 eV on average, and was usually too narrow."}, "notes": ["The change that spin–orbit coupling makes to the gap is from HSE06 made self-consistent with it.", "Coordinates of k are in the reciprocal axes of the conventional cell."], "structure": {"cell": {"a": 4.146, "b": 10.649, "c": 6.991, "beta": 106.7}, "sites": [["Y", "2a", 0, 0, 0], ["Cu", "2e", 0.4377, 0.25, 0.9417], ["Sn", "2e", 0.6023, 0.25, 0.5153], ["Se", "2e", 0.0638, 0.25, 0.158], ["Se", "4f", 0.3651, 0.0658, 0.724]], "relaxed_in": "r²SCAN", "starting_structure": "a calculated one from the Alexandria database"}, "values": {"band_gap_eV": 1.85, "gap_type": "indirect", "valence_top_at": "Γ", "conduction_bottom_at": "zone-boundary point k = (0.5, 0, 0)", "least_direct_gap_eV": 2.13, "least_direct_gap_at": "zone-boundary point k = (0, 0, 0.5)", "band_gap_with_spin_orbit_eV": 1.81, "least_direct_gap_with_spin_orbit_eV": 2.06}, "ground_state": {"method": "r²SCAN", "program": "dft", "energy_above_hull_meV_per_atom": 31, "band_gap_eV": 1.37, "band_gap_with_spin_orbit_eV": 1.33, "magnetic_order": "none"}, "run_times": {"this_property": ["HSE06 single point with band energies, 2 runs (12 atoms): 8 s (12 k-points, bands at 1 k-point) and 38 s (56 k-points, bands at 7 k-points) on 16 vCPUs (AMD EPYC).", "HSE06+SOC single point with band energies (12 atoms, 12 k-points, bands at 1 k-point): 56 s on 32 vCPUs (AMD EPYC).", "Together these used 42 vCPU-minutes."]}}